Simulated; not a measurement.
{"material": "amorphous SiO₂/largely crystalline HfO₂ with an oxide layer of 50% Ba and 50% Dy", "family": "dipole layers between amorphous silica and largely crystalline hafnia", "design": {"dopant": "Dy", "codopant": "Ba", "share": 50}, "added_cations_1e14_per_cm2": {"Ba": 3.63, "Dy": 3.63}, "method": "Learned potentials made this structure. NEP89 quenched the two films, and PET-MAD relaxed them, and then, with every mass set to 25 u, melted the middle of the stack at 5000 K, held it at 3200 K for 4.5 ps, cooled it to 1400 K in 9 ps and then to 100 K, and relaxed it. r²SCAN in our DFT code at 500 eV (PAW, Γ point, dipole correction) then relaxed it for up to 12 steps, towards 0.12 eV/Å. Atoms tagged 0 stayed where the potentials put them, and those tagged 2 moved as one body. The undoped stacks' and crystalline oxides' values were calculated beforehand in our DFT code, with the same PAW files. A threshold shift is the vacuum step of a blank, which is the same stack with a layer of HfO₂, less this stack's. The learned potential is poor for open 4f shells, so it melted Y in place of Dy, and only the DFT relaxation tells the two apart. There Dy is trivalent, with its 4f electrons held in the core, so their levels are left out of the gap.", "check_against_measurements": "This method missed its check: for six elements, differences between mean shifts were 0.32 V off, where 0.25 was allowed and predicting no change gives 0.44. That supports a large change's direction, and not its size. The other quantities are unchecked. No measured shift was compared for Ba. Measured with Dy alone, in other stacks: about −0.25 V from a 1 nm cap, of which an unknown share reached the interface (Van Elshocht et al., Journal of Vacuum Science and Technology B 27, 209, 2009).", "limits": "There is no silicon channel, gate metal or fixed charge, and the layer was put at the interface by hand. The potentials have no explicit long-range electrostatics. PET-MAD's energies favour large dipoles more than r²SCAN's do, so it probably exaggerates differences between layers. The slab's free faces can set its gap. The melt's height is fixed by an assumed volume for each oxide, which the added thickness mostly repeats.", "note": "This is one small glass. Its step scatters from glass to glass by 0.6 to 1.2 V, depending on the layer, so only the mean of many is a prediction. A state's shares are as our DFT code divides it among the atoms, and another division would give other shares.", "caution": "Some of these results are doubtful; see the notes after them.", "zero_of_the_shifts": "The blank only adds HfO₂ to HfO₂, which should shift nothing, yet its vacuum step lies 0.26 ± 0.05 V from that of the stack with no layer, for an unknown cause. So the zero of these shifts is unsure by about that much, and those from the blank were mostly more negative than the measured ones.", "threshold_shift_of_all_cells_V": {"mean": -0.98, "standard_error": 0.08, "cells": 128, "mean_from_the_stack_with_no_layer": -0.715}, "r2SCAN": {"vacuum_step_hafnia_less_silica_eV": -1.006, "slab_gap_eV": 4.221, "highest_filled_state_shares": {"O": 0.94, "Si": 0.0, "Hf": 0.03, "Dy": 0.01, "Ba": 0.02}, "lowest_empty_state_shares": {"O": 0.39, "Si": 0.0, "Hf": 0.6, "Dy": 0.0, "Ba": 0.0}, "threshold_shift_V": 0.008, "largest_force_left_eV_per_angstrom": 0.141, "dopants": {"Ba": {"effective_coordination_number": 6.05, "oxygen_bond_angstrom": 2.75, "share_of_its_oxygens_on_Si": 0.44, "share_of_its_oxygens_on_Hf": 0.64}, "Dy": {"effective_coordination_number": 5.3, "oxygen_bond_angstrom": 2.221, "share_of_its_oxygens_on_Si": 0.36, "share_of_its_oxygens_on_Hf": 0.73}}, "Si_O_Si_bridges": 42, "oxygens_on_one_Si": 12, "O_O_bonds": 0}, "structure_from_the_learned_potentials": {"cell_angstrom": [10.5, 10.5, 29.0], "elements": "O O Si Si Si Si O Si O O O Si O O O O O O O O Si Si Si Si O O O O O O O Si O O O O O O Si O Si O O O Si Si Si Si O O Si Si Si O O O Si O O O O O O Si Si Si O O O O O O Hf O O O Hf O Hf O O Hf Hf O Hf O O O O Hf O Hf Hf O O O O O O O O O O O O O O O O Hf O O Hf Hf O Hf O O O O Hf Hf Hf O Hf Hf Hf Hf O O O O O O Hf O O O O Hf Hf O O Hf Dy Dy O Dy Ba Ba O O O O Ba O Dy O Ba O O O", "tags": "010000111110011101010010010000100010011011011011111011111011000100110000112111222221222122211122112221212111111212222112121212211211222112112121111111111111111111", "positions_angstrom": [[1.488, 1.186, 6.836], [3.283, 1.342, 9.713], [5.208, 3.607, 6.18], [2.001, 6.512, 8.401], [0.108, 1.765, 7.53], [2.524, 10.424, 6.61], [2.01, 4.754, 15.477], [7.038, 2.413, 10.785], [6.256, 2.055, 12.167], [3.708, 1.735, 12.504], [8.395, 3.194, 11.294], [10.142, 4.735, 7.83], [2.964, 9.984, 8.129], [1.386, 10.499, 11.039], [4.7, 9.564, 10.069], [6.963, 8.872, 14.619], [0.076, 7.246, 5.036], [10.296, 9.843, 13.168], [6.92, 10.474, 6.048], [5.553, 0.732, 14.405], [5.449, 0.636, 6.382], [6.545, 5.991, 6.321], [5.928, 5.808, 11.276], [3.738, 6.014, 6.045], [5.057, 3.62, 7.796], [6.451, 3.511, 9.762], [7.717, 6.801, 5.565], [5.443, 2.107, 5.703], [2.614, 6.814, 5.212], [1.752, 9.341, 5.678], [2.322, 6.984, 9.861], [5.653, 4.68, 8.859], [9.348, 0.839, 7.021], [1.266, 7.563, 7.404], [7.158, 9.033, 10.749], [9.539, 5.99, 7.009], [3.376, 6.123, 7.63], [4.687, 3.046, 14.368], [2.718, 5.466, 14.196], [9.103, 8.836, 6.151], [5.104, 1.887, 13.336], [0.541, 1.69, 9.114], [10.342, 3.314, 7.05], [7.366, 1.046, 9.963], [8.76, 4.692, 10.676], [9.23, 7.217, 5.965], [2.418, 2.715, 12.752], [5.568, 9.598, 14.234], [4.894, 5.408, 10.069], [9.186, 4.498, 9.128], [1.715, 1.381, 10.242], [4.172, 0.146, 9.007], [5.602, 8.897, 11.212], [9.885, 5.208, 11.702], [9.441, 10.1, 10.516], [4.102, 6.054, 14.866], [0.114, 9.608, 11.576], [7.96, 9.428, 8.245], [1.605, 2.626, 11.315], [5.32, 9.594, 12.611], [6.523, 4.466, 5.754], [3.907, 4.44, 5.617], [3.986, 0.092, 5.862], [8.009, 10.048, 9.799], [1.427, 7.761, 5.788], [8.323, 10.082, 6.819], [7.519, 5.794, 10.745], [5.483, 7.336, 11.552], [5.176, 6.732, 5.854], [1.083, 5.178, 8.441], [6.45, 5.825, 7.972], [5.37, 0.556, 8.002], [7.449, 6.987, 19.714], [3.297, 3.291, 18.802], [7.528, 4.507, 22.142], [1.891, 7.754, 16.258], [7.502, 1.831, 19.757], [9.286, 6.184, 20.324], [7.529, 8.288, 23.52], [0.533, 7.041, 21.939], [4.028, 4.513, 22.151], [5.779, 5.624, 22.425], [4.026, 8.291, 23.526], [7.823, 6.147, 17.881], [5.779, 0.38, 22.433], [0.528, 4.512, 22.151], [9.278, 1.742, 23.913], [5.784, 0.535, 20.287], [2.277, 1.747, 23.921], [4.028, 3.043, 23.544], [5.778, 1.744, 23.911], [0.661, 7.023, 19.856], [7.79, 7.76, 16.351], [5.768, 2.996, 19.733], [2.278, 9.439, 23.957], [2.278, 4.192, 23.964], [7.639, 3.348, 15.307], [7.505, 6.172, 15.226], [9.275, 4.187, 23.962], [0.531, 9.766, 22.141], [4.021, 1.794, 21.958], [2.28, 8.404, 20.226], [2.277, 6.997, 23.904], [3.909, 0.641, 18.189], [7.527, 1.789, 21.956], [9.21, 0.697, 20.164], [8.494, 3.246, 18.718], [5.73, 5.72, 20.165], [5.89, 8.033, 16.927], [4.905, 4.526, 18.682], [7.495, 0.677, 18.134], [4.016, 7.042, 21.94], [0.631, 5.965, 16.343], [0.53, 8.289, 23.526], [5.78, 9.435, 23.952], [2.278, 0.385, 22.438], [7.528, 9.762, 22.134], [0.648, 5.834, 18.27], [4.267, 9.051, 15.035], [4.027, 9.766, 22.141], [2.104, 9.894, 18.804], [0.528, 3.042, 23.545], [4.118, 1.738, 19.843], [9.279, 6.992, 23.893], [9.356, 10.156, 18.276], [9.278, 5.623, 22.425], [2.278, 5.629, 22.43], [3.911, 7.292, 19.82], [3.653, 8.69, 18.157], [5.781, 4.189, 23.963], [2.32, 0.732, 20.282], [5.723, 8.202, 19.925], [5.776, 6.995, 23.891], [0.53, 1.794, 21.958], [7.528, 3.04, 23.541], [2.325, 5.833, 20.351], [0.246, 8.767, 18.887], [9.277, 9.432, 23.951], [0.76, 0.494, 17.698], [8.08, 4.273, 17.011], [9.28, 0.379, 22.434], [8.004, 8.598, 18.618], [7.526, 7.036, 21.937], [3.931, 7.577, 16.384], [5.791, 9.718, 18.391], [5.977, 4.721, 14.743], [9.149, 9.478, 16.374], [1.34, 6.219, 11.532], [8.421, 7.412, 12.892], [3.039, 2.225, 16.187], [3.938, 6.189, 18.049], [1.815, 6.66, 13.605], [5.968, 4.991, 12.61], [0.17, 8.006, 11.458], [0.569, 3.123, 19.578], [9.853, 7.226, 15.39], [0.407, 9.071, 15.174], [9.925, 4.37, 16.263], [9.582, 3.03, 13.848], [2.702, 4.389, 12.891], [5.882, 4.233, 17.059], [1.568, 2.232, 14.01]]}, "structure_after_r2SCAN": {"cell_angstrom": [10.5, 10.5, 29.0], "elements": "O O Si Si Si Si O Si O O O Si O O O O O O O O Si Si Si Si O O O O O O O Si O O O O O O Si O Si O O O Si Si Si Si O O Si Si Si O O O Si O O O O O O Si Si Si O O O O O O Hf O O O Hf O Hf O O Hf Hf O Hf O O O O Hf O Hf Hf O O O O O O O O O O O O O O O O Hf O O Hf Hf O Hf O O O O Hf Hf Hf O Hf Hf Hf Hf O O O O O O Hf O O O O Hf Hf O O Hf Dy Dy O Dy Ba Ba O O O O Ba O Dy O Ba O O O", "tags": "010000111110011101010010010000100010011011011011111011111011000100110000112111222221222122211122112221212111111212222112121212211211222112112121111111111111111111", "positions_angstrom": [[1.488, 1.186, 6.836], [3.332, 1.374, 9.706], [5.208, 3.607, 6.18], [2.001, 6.512, 8.401], [0.108, 1.765, 7.53], [2.524, 10.424, 6.61], [2.182, 5.021, 15.661], [7.092, 2.489, 10.742], [6.226, 2.223, 12.077], [3.678, 1.961, 12.575], [8.43, 3.293, 11.287], [10.142, 4.735, 7.83], [2.964, 9.984, 8.129], [1.41, 10.728, 11.114], [4.717, 9.506, 9.977], [6.935, 9.039, 14.381], [0.076, 7.246, 5.036], [10.164, 10.352, 13.143], [6.92, 10.474, 6.048], [5.731, 0.963, 14.269], [5.449, 0.636, 6.382], [6.545, 5.991, 6.321], [5.973, 5.898, 11.224], [3.738, 6.014, 6.045], [5.057, 3.62, 7.796], [6.528, 3.551, 9.69], [7.717, 6.801, 5.565], [5.443, 2.107, 5.703], [2.614, 6.814, 5.212], [1.752, 9.341, 5.678], [2.275, 7.02, 9.862], [5.653, 4.68, 8.859], [9.348, 0.839, 7.021], [1.266, 7.563, 7.404], [7.204, 9.09, 10.748], [9.539, 5.99, 7.009], [3.376, 6.123, 7.63], [4.763, 3.272, 14.372], [2.691, 5.626, 14.256], [9.103, 8.836, 6.151], [5.13, 2.135, 13.305], [0.57, 1.75, 9.104], [10.342, 3.314, 7.05], [7.449, 1.099, 9.971], [8.774, 4.783, 10.629], [9.23, 7.217, 5.965], [2.382, 2.959, 12.684], [5.579, 9.852, 14.05], [4.909, 5.417, 10.073], [9.166, 4.496, 9.095], [1.769, 1.534, 10.22], [4.172, 0.146, 9.007], [5.636, 8.962, 11.158], [9.908, 5.4, 11.576], [9.519, 10.101, 10.439], [4.042, 6.451, 14.668], [0.13, 9.868, 11.649], [7.96, 9.428, 8.245], [1.718, 2.87, 11.181], [5.281, 9.803, 12.448], [6.523, 4.466, 5.754], [3.907, 4.44, 5.617], [3.986, 0.092, 5.862], [8.056, 10.083, 9.784], [1.427, 7.761, 5.788], [8.323, 10.082, 6.819], [7.538, 5.888, 10.654], [5.502, 7.412, 11.538], [5.176, 6.732, 5.854], [1.083, 5.178, 8.441], [6.45, 5.825, 7.972], [5.37, 0.556, 8.002], [7.35, 7.584, 19.539], [3.239, 3.847, 18.595], [7.448, 5.169, 21.919], [1.856, 8.286, 16.039], [7.446, 2.472, 19.531], [9.223, 6.791, 20.111], [7.449, 8.95, 23.298], [0.453, 7.704, 21.716], [3.948, 5.175, 21.928], [5.699, 6.286, 22.202], [3.947, 8.953, 23.303], [7.728, 6.706, 17.775], [5.699, 1.042, 22.21], [0.449, 5.174, 21.928], [9.198, 2.404, 23.69], [5.719, 1.138, 20.066], [2.198, 2.409, 23.698], [3.948, 3.705, 23.322], [5.699, 2.406, 23.688], [0.567, 7.649, 19.62], [7.734, 8.227, 16.237], [5.695, 3.599, 19.591], [2.199, 10.101, 23.734], [2.198, 4.854, 23.741], [7.608, 3.731, 15.214], [7.51, 6.467, 15.256], [9.195, 4.85, 23.74], [0.451, 10.428, 21.918], [3.941, 2.456, 21.735], [2.21, 9.001, 19.982], [2.197, 7.659, 23.681], [3.856, 1.178, 18.001], [7.447, 2.452, 21.733], [9.132, 1.304, 19.925], [8.468, 3.878, 18.544], [5.635, 6.34, 19.971], [5.828, 8.584, 16.737], [4.852, 5.076, 18.494], [7.408, 1.306, 17.915], [3.936, 7.704, 21.717], [0.624, 6.44, 16.027], [0.45, 8.951, 23.303], [5.701, 10.097, 23.73], [2.199, 1.047, 22.216], [7.449, 10.424, 21.912], [0.581, 6.529, 17.985], [4.217, 9.432, 14.802], [3.947, 10.428, 21.918], [2.048, 10.447, 18.562], [0.448, 3.704, 23.322], [4.045, 2.308, 19.638], [9.2, 7.654, 23.67], [9.215, 10.73, 18.079], [9.198, 6.285, 22.202], [2.198, 6.291, 22.207], [3.852, 7.878, 19.592], [3.586, 9.24, 17.918], [5.702, 4.851, 23.74], [2.215, 1.337, 20.018], [5.636, 8.818, 19.696], [5.697, 7.657, 23.668], [0.45, 2.456, 21.735], [7.448, 3.702, 23.318], [2.217, 6.43, 20.12], [0.134, 9.42, 18.748], [9.197, 10.095, 23.728], [0.768, 0.762, 17.106], [8.078, 4.86, 16.769], [9.2, 1.041, 22.211], [7.922, 9.2, 18.431], [7.447, 7.698, 21.714], [3.857, 8.047, 16.203], [5.721, 10.316, 18.155], [5.903, 5.066, 14.677], [8.912, 10.084, 16.174], [1.318, 6.382, 11.612], [8.508, 7.48, 12.912], [2.889, 2.565, 16.061], [3.898, 6.738, 17.857], [1.48, 6.61, 13.83], [6.077, 5.087, 12.554], [0.339, 8.274, 11.754], [0.551, 3.998, 19.364], [9.764, 7.802, 15.337], [0.322, 9.707, 15.233], [9.943, 4.856, 16.074], [9.291, 2.589, 13.863], [2.748, 4.611, 12.907], [5.864, 4.746, 16.925], [1.41, 2.537, 13.87]]}, "notes_on_the_results": {"known_limit": "Where our DFT code holds a lanthanide's 4f shell in the core, it uses pslibrary's PAW files with an added f projector. That projector was set by agreement with VASP, so a repeat in VASP isn't wholly independent. "}, "run_times": ["melt and quench of 2 cells with the learned potential PET-MAD, 64 runs (162 atoms): 2,044 to 5,319 s each on 4 vCPUs (AMD EPYC, Intel Xeon).", "r²SCAN relaxation in our DFT code, 128 runs (162 atoms): 120 to 1,355 s each on 16 vCPUs (AMD EPYC, Intel Xeon).", "HSE06 single point in our DFT code, 4 runs (162 atoms): 487 to 841 s each on 16 vCPUs (AMD EPYC)."]}